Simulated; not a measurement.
{"formula": "ScAgZn4", "space_group": "F-43m", "property": "electric field gradients and quadrupole couplings", "method": {"name": "r²SCAN", "program": "dft", "known_error": "In our tests on 74 crystals, 83 quadrupole couplings of various elements lay typically 10% from the measured ones, and within 25% four times in five, though small ones can be far off."}, "notes": ["The gradients are for atoms at rest. Vzz is the tensor's principal value of largest size. A coupling is the size of eQVzz/h, for the isotope's tabulated quadrupole moment Q (Stone, IAEA, INDC(NDS)-0833, 2021)."], "values": {"sites": {"Sc": {"Vzz_1e21_V_per_m2": 0.0}, "Ag": {"Vzz_1e21_V_per_m2": 0.0}, "Zn": {"Vzz_1e21_V_per_m2": -1.53, "asymmetry": 0.0, "Vzz_axis": "along ⟨111⟩", "isotope": "67Zn", "quadrupole_coupling_size_MHz": 4.52, "highest_NQR_line_MHz": 1.36}}}, "structure": {"cell": {"a": 7.244}, "sites": [["Sc", "4a", 0, 0, 0], ["Ag", "4c", 0.25, 0.25, 0.25], ["Zn", "16e", 0.6255, 0.6255, 0.6255]], "relaxed_in": "r²SCAN", "starting_structure": "a calculated one from the Alexandria database"}, "ground_state": {"method": "r²SCAN", "program": "dft", "energy_above_hull_meV_per_atom": 67, "magnetic_order": "none"}, "notes_on_the_results": {"notes": ["Among the atoms of Zn, Vzz lies along 4 different directions."]}, "run_times": {"this_property": ["r²SCAN single point with electric field gradients, 2 runs (6 atoms): 14 s (2,000 k-points) and 25 s (16×16×16 k-mesh) on 4 vCPUs (Intel Xeon)."]}}